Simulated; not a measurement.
{"formula": "Sr3AlAs3", "space_group": "Cmce", "property": "point defect", "of": {"defect": "Sr vacancy", "site": ["Sr", "8f", 0, 0.174, 0.1512]}, "method": {"name": "r²SCAN+rVV10 supercell at one k-point, searched from several starting structures in PBEsol, corrected for its size, and set against HSE06's band edges", "program": "VASP 6.6.1, with our DFT code for the band edges and the permittivity, and pydefect 0.10.1 for the correction", "known_error": "This sort of defect wasn't checked systematically, but donors' levels deeper than 0.1 eV were 0.4 eV from measured ones on average, and anion vacancies' 0.6 eV, and localised holes were up to 0.8 eV too deep; formation energies were 0.5 eV off for Schottky and Frenkel pairs, nearly all in halides, and a like calculation of neutral oxygen vacancies was 0.8 eV off."}, "notes": ["Charges from +4 to −2 were calculated, in a supercell of 56 atoms whose images lie 10.1 Å apart. There, at one mean-value k-point, away from Γ, VASP relaxed 37 defect structures with PBEsol, and then, with r²SCAN+rVV10, the best at each charge that the defect held. A relaxation stops, often at its first step in the second functional, once it is predicted to gain under 4 meV more in the first or 8 meV in the second, and that gain is counted. One that runs out of steps may have up to 50 meV left. The size correction (after Kumagai and Oba) uses a static permittivity of 14.7 to 16.5 by axis. Of two sites it is on the one that is lowest at a charge of −2, by 0.26 eV in PBEsol. Its other charges were started only there, and on another site its levels may differ.", "At a charge of 0 or above, the vacancy's holes can bond the anions around it in many ways. So further starting structures brought those anions together, or moved one towards the empty site. The most promising new structures, if any, were also relaxed in r²SCAN+rVV10, and count where it finds them clearly lower. A still lower one isn't ruled out.", "Only the nearest neighbours are listed, so longer bonds may be left out.", "The remaining notes are on the crystal's structure and ground state.", "The gap in r²SCAN+rVV10 is typically 20 to 30% too narrow, by our tests."], "caution": "Some of these results are doubtful; see the notes after them.", "values": {"host_band_gap_eV": 1.58, "stable_charges": [0, -1, -2], "further_charges_may_be_stable": true, "transition_levels": [{"charges": "0/-1", "above_valence_band_eV": null, "below_conduction_band_eV": null}, {"charges": "-1/-2", "above_valence_band_eV": 0.6, "below_conduction_band_eV": 0.98, "kind": "hole localised at the defect"}], "formation_energy_with_fermi_level_at_valence_band_top_eV": {"+2": 3.06, "0": null, "-1": 2.76, "-2": 3.36}, "formation_energy_with_fermi_level_in_mid_gap_eV": 1.78, "growth_for_these_energies": {"favours_the_defect": "most", "chemical_potentials_from_elements_at_0_K_eV": {"Sr": -2.17}, "in_equilibrium_with": ["solid Sr₃Al₂As₄ from the Materials Project", "solid SrAs from the Materials Project"]}, "opposite_growth": {"chemical_potentials_from_elements_at_0_K_eV": {"Sr": -0.89}, "in_equilibrium_with": ["solid Sr₃As₂ (structure by analogy)", "solid SrAl₄ from the Materials Project"], "adds_to_formation_energy_eV": 1.28}, "unpaired_electrons": {"-1": 1, "-2": 0}, "capture_of_a_carrier": {"charge_before": -1, "captures": "electron", "zero_phonon_line_eV": 0.98, "relaxation_energy_eV": 0.29, "mean_phonon_energy_meV": 22, "huang_rhys_factor": 13.1, "classical_barrier_to_nonradiative_capture_eV": 0.4, "emission_peak_if_radiative_eV": 0.69, "emission_width_at_300_K_eV": 0.3}}, "structure": {"cell": {"a": 19.129, "b": 6.564, "c": 12.688}, "sites": [["Sr", "8f", 0, 0.174, 0.1512], ["Sr", "16g", 0.1769, 0.1877, 0.8687], ["Al", "8d", 0.4153, 0, 0], ["As", "8f", 0, 0.2096, 0.3976], ["As", "16g", 0.1586, 0.2042, 0.6201]], "relaxed_in": "r²SCAN+rVV10", "starting_structure": "a measured one from the Crystallography Open Database"}, "ground_state": {"method": "r²SCAN+rVV10", "program": "our DFT code", "energy_above_hull_meV_per_atom": 0, "magnetic_order": "none"}, "notes_on_the_results": {"notes": ["Aligned by the mean electrostatic potential, HSE06's valence-band top lies 0.23 eV below r²SCAN+rVV10's, and its conduction-band bottom 0.10 eV above r²SCAN+rVV10's, whose gap is 1.26 eV with the supercell's settings. Unless it is said below, a deep level stays put while those edges move, so its depth changes by that edge's shift.", "The level (0/−1) isn't given: a further hole may well be held like the one before it, but this method can't show how deeply. At the level (−1/−2) the hole is localised on a single As (one with 1 Al and 5 Sr neighbours). Its energy is taken from the orbital that it empties, in the distorted cell with that orbital filled, since r²SCAN would spread it out, and moves with the valence-band top from r²SCAN to HSE06. It isn't known whether the defect can turn positive.", "At a charge of −2, its 6 nearest As (at first 3.11 to 3.57 Å away) move about 0.1 Å outwards, and its 2 nearest Al (at first 3.30 Å away) move about 0.2 Å inwards. At a charge of −1 the defect has the localised hole. 55% of its orbital is on one As, with 11% on another As nearby. The first As's bond to Al, of 2.43 Å, lengthens by 0.03 Å, and its 5 bonds to Sr, of 3.11 to 3.29 Å, lengthen by between 0.03 and 0.13 Å.", "At a charge of +2 it or the atoms near it can rearrange, but the best such structure that was found misses being stable by 0.35 eV where it comes nearest: one As atom nearby moves 2.9 Å, into the empty site, and then has 2 As at 2.54 to 2.58 Å and 1 Al at 2.81 Å.", "At a charge of −1 the defect can capture an electron from the conduction-band bottom, which frees 0.98 eV. The atoms then move, by 2.7 amu^½ Å in mass-weighted distance, and give 0.29 eV to phonons, so the emission peaks at 0.69 eV. Of that relaxation, 0.11 eV is the correction for the cell's size, mostly for the ions' polarisation beyond it. The motion and its forces are only those within the cell. By the forces that set off that motion, the phonons' mean energy is 22 meV, and so the Huang–Rhys factor is 13. That makes the band 0.19 eV wide at half its height in the cold, and 0.30 eV at 300 K. The two states' parabolas cross 0.40 eV up, which is the classical barrier to capture without light. Any error in HSE06's gap passes into these energies. Stiff modes rule the phonons' mean energy, so the Huang–Rhys factor is a lower bound. In our tests in GaN, this method's emission peaks were 0.15 to 0.9 eV too low.", "These further numbers aren't settled. A state at a charge of 0 isn't counted, since this method can't put a further, loosely held hole on the same footing as the trapped first one. If it is counted, then by r²SCAN+rVV10's own states, at +4, +3, +2, +1, 0, −1 and −2, without the trapped one, (0/−1) lies 0.09 eV above the valence-band top. A carrier in a wide orbital is counted from its band edge there, and moves with it from r²SCAN to HSE06. The energy of so spread a hole depends on the cell. At its one k-point, the perfect crystal's highest filled level lies 0.23 eV below the valence-band top.", "These numbers aren't settled, and are only for information. With the Fermi level at the valence-band top, the formation energy came out at 2.71 eV or less at a charge of 0. A bound isn't a run's energy, but that of the next charge with a weakly bound carrier added.", "The remaining notes are on the crystal's structure and ground state.", "Learned potentials relaxed some other structures of this formula and put them higher, and DFT didn't calculate them, so one may still be lower."]}, "run_times": {"this_property": ["Our DFT code, r²SCAN single point (28 atoms, 12 k-points): 18 s on 4 vCPUs (AMD EPYC).", "Our DFT code, r²SCAN single point (28 atoms, 48 k-points): 16 s on 16 vCPUs (AMD EPYC).", "Our DFT code, r²SCAN single point with band energies (28 atoms, 12 k-points, bands at 31 k-points): 17 s on 16 vCPUs (AMD EPYC).", "Our DFT code, r²SCAN single point with band energies (28 atoms, 12 k-points, bands at 4 k-points): 22 s on 4 vCPUs (AMD EPYC).", "Our DFT code, HSE06 single point (28 atoms, 12 k-points): 2.5 min on 32 vCPUs (AMD EPYC).", "Our DFT code, r²SCAN single point with band energies (28 atoms, 45 k-points, bands at 4 k-points): 46 s on 4 vCPUs (Intel Xeon 6975P-C).", "Our DFT code, r²SCAN DFPT Γ-point phonons, permittivity and Born charges with their ground state (28 atoms, 45 k-points, further k-points of its own for the field's response): 18 min on 16 vCPUs (AMD EPYC).", "pydefect, finite-size charge corrections, 39 runs: 2 to 6 s each on 4 vCPUs (AMD EPYC), summing to 1.8 min.", "Its runs, timed or not, include those on the perfect crystal, and any on an element, but not those behind its hull of competing phases."]}}